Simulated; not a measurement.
{"formula": "Pb2I3Br", "space_group": "P6_3mc", "property": "refractive index and optical absorption", "method": {"name": "r²SCAN with spin–orbit coupling, by independent particles, with the shift that would give HSE06's gap without the coupling, and without excitons, local fields or phonons", "program": "dft", "known_error": "In our tests it missed 15 measured gaps of compounds of Tl, Pb or Bi by 0.4 eV on average, mostly too low, and eight refractive indices were 4% too high."}, "notes": ["Each transition is smeared by 0.1 eV, which limits how well an onset is placed.", "Local fields would lower the index and the absorption most for light polarised perpendicular to its layers. In our tests on four layered semiconductors, that index less the one within the layers was 0.2 to 0.6 too high, so a large birefringence may be half the real one, and a small one many times too small or of the wrong sign.", "In our tests on five halides of Tl or Pb, HSE06's gap with the coupling was 0.4 to 1.0 eV narrower than the measured one.", "The remaining notes are on the crystal's structure and ground state.", "Without spin–orbit coupling, the gap in r²SCAN+rVV10 of a halide of Tl or Pb is typically about 10% too narrow.", "With spin–orbit coupling a gap in r²SCAN+rVV10 is usually too narrow, so it needn't be nearer the real one than the gap without."], "structure": {"cell": {"a": 4.531, "c": 27.295}, "sites": [["Pb", "2b", "1/3", "2/3", 0], ["Pb", "2b", "1/3", "2/3", 0.2604], ["I", "2a", 0, 0, 0.0697], ["I", "2b", "1/3", "2/3", 0.4307], ["I", "2b", "1/3", "2/3", 0.6906], ["Br", "2a", 0, 0, 0.3181]], "relaxed_in": "r²SCAN+rVV10", "starting_structure": "a calculated one from the Open Quantum Materials Database"}, "values": {"refractive_index_at_long_wavelengths": 2.5, "electronic_permittivity": 6.27, "refractive_index_at_589_nm": 2.84, "refractive_index_at_589_nm_by_polarisation": {"across c": 2.91, "along c": 2.7}, "birefringence_at_long_wavelengths": 0.093, "birefringence_at_589_nm": 0.214, "abbe_number": null, "onset_of_direct_absorption_at_1_per_μm_eV": 2.23, "onset_above_band_gap_eV": 0.07, "onset_of_direct_absorption_at_10_per_μm_eV": 2.81, "direct_absorption_at_589_nm_per_μm": 0, "efficiency_of_an_ideal_solar_cell_0.5_μm_thick_by_direct_absorption_percent": 17.3}, "ground_state": {"method": "r²SCAN+rVV10", "program": "dft", "energy_above_hull_meV_per_atom": 12, "magnetic_order": "none"}, "notes_on_the_results": {"notes": ["Every transition is moved up by 0.34 eV, which without the coupling would make the least direct gap 2.96 eV, as in HSE06. The coupling narrows r²SCAN's least direct gap by 0.80 eV, to 1.82 eV, which the shift makes 2.16 eV. It narrows r²SCAN's band gap by 0.80 eV, and the same change turns the 2.96 eV in HSE06 into 2.16 eV.", "Some polarisation reaches 1 per μm at 2.20 eV, and at 2.46 eV all of them do, a spread of 0.26 eV. By axis, it is first reached at 2.20 eV across c and 2.46 eV along c.", "Up to 9 eV, the mean ε₂, smoothed by 0.1 eV, has peaks of 9.3 at 3.8 eV and 8.9 at 5.3 eV.", "The mean index rises by 0.3536 from 656 to 486 nm, for an Abbe number of 5.2, which doesn't count, since the crystal absorbs at or near those wavelengths.", "Sunlight (AM1.5G) offers 11.3 mA/cm² above the band gap of 2.16 eV, of which a film 500 nm thick on a mirror, with no reflection at its front, absorbs 10.1. With only the radiative loss of a perfect absorber with that gap, a film's efficiency would be 17.3%.", "Without the coupling, by the same functional and shift, absorption would reach 1 per μm at 3.23 eV, which is 0.27 eV above its band gap of 2.96 eV; the spread between polarisations would be 0.31 eV; the index at 589 nm would be 2.57; the Abbe number would be 10.4; a film's efficiency would be 3.1%."]}, "run_times": {"this_property": ["r²SCAN single point, 2 runs (12 atoms): 17 s (25 k-points) and 34 s (128 k-points) on 4 vCPUs (Intel Xeon).", "r²SCAN single point with band energies, 2 runs (12 atoms, 25 k-points): 17 s (bands at 3 k-points) and 35 s (bands at 30 k-points) on 4 vCPUs (Intel Xeon).", "HSE06 single point with band energies (12 atoms, 25 k-points, bands at 4 k-points): 88 s on 16 vCPUs (Intel Xeon).", "r²SCAN+SOC single point with band energies (12 atoms, 25 k-points, with a search for the band edges over many further k-points): 20 s on 16 vCPUs (Intel Xeon).", "r²SCAN+SOC single point with independent-particle optics (12 atoms, 98 k-points, 6,272-point k-mesh for the optics, 334 bands): 33 min on 16 vCPUs (Intel Xeon).", "r²SCAN single point with independent-particle optics (12 atoms, 98 k-points, 6,272-point k-mesh for the optics, 167 bands): 7.9 min on 16 vCPUs (Intel Xeon).", "r²SCAN single point with independent-particle optics (12 atoms, 36 k-points, 167 bands, k·p interpolation between the k-points): 2.1 min on 4 vCPUs (Intel Xeon).", "Together these used 12 vCPU-hours."]}}